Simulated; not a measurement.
{"formula": "In3BiTe", "space_group": "P2_1/m", "property": "plasma frequency and Fermi velocity", "method": {"name": "r²SCAN+rVV10", "program": "The DFT code and BoltzTraP2 26.3.1", "known_error": "In our tests on 28 metals, its plasma frequencies missed the measured ones by 13% in the median and were mostly too high, most of all in the magnets Fe and FeSn, at 1.7 and 2.6 times the measured."}, "notes": ["BoltzTraP2 interpolated the bands from 10413 irreducible k-points. The sums over the Fermi surface are at 300 K, without spin–orbit coupling. The plasma frequency is Drude's, unscreened. All electrons are taken to have one mean free path λ, which isn't calculated. Correlations that make electrons heavier are left out."], "caution": "Some of these results are doubtful; see the notes after them.", "structure": {"cell": {"a": 7.322, "b": 4.682, "c": 9.878, "beta": 109.85}, "sites": [["In", "2e", 0.0026, 0.25, 0.3947], ["In", "2e", 0.6281, 0.25, 0.6151], ["In", "2e", 0.7003, 0.25, 0.9808], ["Bi", "2e", 0.5499, 0.25, 0.29], ["Te", "2e", 0.0253, 0.25, 0.8273]], "relaxed_in": "r²SCAN+rVV10", "starting_structure": "a calculated one from the Alexandria database"}, "values": {"plasma_frequency_eV": 0.75, "rms_fermi_velocity_1e5_m_per_s": 4.89, "resistivity_times_mean_free_path_1e-16_ohm_m2": 452, "lowest_plasma_frequency_eV": 0.61, "highest_plasma_frequency_eV": 0.87, "resistivity_times_mean_free_path_along_best_axis_1e-16_ohm_m2": 348, "resistivity_times_mean_free_path_along_worst_axis_1e-16_ohm_m2": 575}, "ground_state": {"method": "r²SCAN+rVV10", "program": "dft", "energy_above_hull_meV_per_atom": 81, "magnetic_order": "none"}, "notes_on_the_results": {"notes": ["The plasma frequency is 0.87 eV at 4° from the normal to the bc plane, 0.75 along b and 0.61 at 4° from c, with a root mean square of 0.75. On their own k-mesh, these sums have 0.029 states per eV and atom at the Fermi level.", "The resistivity times λ is 348 × 10⁻¹⁶ Ω m² at 3° from the normal to the bc plane, 495 along b and 575 at 3° from c, with a harmonic mean of 452.", "In this method it has few carriers, whose number rests on a slight overlap of the bands, so these figures are only rough.", "The remaining notes are on the crystal's structure and ground state.", "The ground state's bands, in r²SCAN+rVV10, touch or overlap only slightly, and that functional can close a real gap."]}, "run_times": {"this_property": ["r²SCAN+rVV10 single point with band energies, 16 runs (10 atoms, 80 k-points): from 12 s (bands at 75 k-points) to 1.8 min (bands at 2,083 k-points) on 16 vCPUs (AMD EPYC), summing to 14 min.", "BoltzTraP2, band interpolation and Boltzmann transport, 4 runs (10 atoms): from 2 s (4 bands, 75 irreducible k-points) to 8 s (5 bands, 1,349 irreducible k-points) on 4 vCPUs, summing to 16 s.", "BoltzTraP2, band interpolation and Boltzmann transport, 2 runs (10 atoms, 5 bands): 32 s (3,783 irreducible k-points) and 4.8 min (10,413 irreducible k-points) on 32 vCPUs.", "Together these used 6.7 vCPU-hours."]}}